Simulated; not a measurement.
{"formula": "Ag2NiF8", "space_group": "P2_1/c", "property": "magnetic ordering temperature, exchange couplings and magnons", "method": {"name": "r²SCAN+U (U = 2.4 eV on Ni) fit to collinear orders' energies, with a classical Monte Carlo", "program": "The DFT code and UppASD 6.0.2", "known_error": "On oxides and fluorides with a U it was mostly too low, and came within a quarter of the measured ordering temperature for 7 of 9 in our first test but only 1 of 11 in a second, where it gave 0.1 to 2 times the measured one, and it was far too high for a ferromagnetic iodide."}, "notes": ["These values belong to the calculated collinear order, which may well not be the real one, and another order would have others.", "The couplings are from the energies of collinear orders, with the relaxed crystal held. 13 runs were made, in cells of up to 44 atoms. The k-meshes have 18 to 36 points.", "The model leaves out anisotropy, which can hold a collinear order against a small gain.", "The Curie–Weiss temperature is much rougher than an ordering temperature, and can have the wrong sign where couplings compete.", "A coupling's neighbours are the number of such pairs that an atom of its first site has, on average.", "With the same couplings, quantum spins S would have mean-field and Curie–Weiss temperatures (S + 1)/S times as large as these classical ones.", "With a U the couplings and magnons may still be too strong. Classical spins order too low, which can hide that in the temperature.", "The remaining notes are on the crystal's structure and ground state.", "In our tests on five chlorides and bromides, the gap in r²SCAN with a U was up to 1.5 eV too narrow. We have tested no fluoride, whose gap may be several eV too narrow.", "r²SCAN+U can choose the wrong magnetic order, or give one to a crystal that really has none."], "caution": "Some of these results are doubtful; see the notes after them.", "structure": {"cell": {"a": 5.448, "b": 5.162, "c": 10.871, "beta": 108.79}, "sites": [["Ag", "4e", 0.3591, 0.2249, 0.3259], ["Ni", "2a", 0, 0, 0], ["F", "4e", 0.0551, 0.1387, 0.1788], ["F", "4e", 0.1555, 0.1986, 0.4436], ["F", "4e", 0.3332, 0.6902, 0.5295], ["F", "4e", 0.4396, 0.7341, 0.2886]], "relaxed_in": "r²SCAN+U (U = 2.4 eV on Ni)", "starting_structure": "a guess, made by putting other elements into another crystal's structure, and relaxing or resizing it with learned potentials"}, "values": {"neel_temperature_K": null, "mean_field_temperature_K": null, "curie_weiss_temperature_K": -15, "model_keeps_the_order": false, "magnon_bandwidth_meV": null, "mean_spins_with_what_they_induce_μB": {"Ni": 2.0}, "chief_couplings": [{"pair": "Ni–Ni", "distance_Å": 5.16, "neighbours": 2, "spins": "parallel", "J_meV": -0.09}, {"pair": "Ni–Ni", "distance_Å": 5.45, "neighbours": 2, "spins": "parallel", "J_meV": 0.02}, {"pair": "Ni–Ni", "distance_Å": 6.02, "neighbours": 4, "spins": "opposed", "J_meV": 0.02}, {"pair": "Ni–Ni", "distance_Å": 6.84, "neighbours": 4, "spins": "opposed", "J_meV": -0.97}, {"pair": "Ni–Ni", "distance_Å": 7.51, "neighbours": 2, "spins": "parallel", "J_meV": -0.01}]}, "ground_state": {"method": "r²SCAN+U", "program": "dft", "energy_above_hull_meV_per_atom": 0, "magnetic_order": "antiferromagnetic"}, "notes_on_the_results": {"notes": ["They are fitted to E = −Σ J e·e over pairs of unit vectors, so a positive J favours parallel spins. There are 5 couplings, out to 7.5 Å, which take in those of longer bonds. The fit has no separate term for one bond within that reach, at 7.51 Å, so its coupling is either missing or taken in by others. The fit misses the energies by 0.01 meV per spin, where those energies span 4.0 meV per spin.", "All of one atom's couplings add up to: Ni +3.63 meV. In such a sum each counts as positive where it favours this order. In the model, parallel spins lie 3.8 meV per spin above this order, with the structure held.", "Cooled in UppASD, the model ends in another collinear order, 0.07 meV per spin below this order. That gain is 3.7% of the cooled state's energy. In that state the Ni–Ni pairs at 5.45 Å that are parallel in this order have a mean cosine of −1.00, and the Ni–Ni pairs at 6.02 Å that are opposed in this order have a mean cosine of +1.00.", "In a classical Monte Carlo (UppASD) the cooled state orders at 7.9 K, against 15 K in mean field. Since that state isn't the collinear order that was calculated, neither of its temperatures is given as a value. In one direction the order has next to no stiffness, so the Monte Carlo's figure depends much on the shape of the sample that was simulated, and isn't given as a value."]}, "run_times": {"this_property": ["r²SCAN+U single point, 12 runs (spin-polarised): from 12 s (22 atoms, 36 k-points) to 29 s (44 atoms, 18 k-points) on 16 vCPUs (AMD EPYC), summing to 4.2 min.", "r²SCAN+U single point (22 atoms, 36 k-points, spin-polarised): 24 s on 4 vCPUs (Intel Xeon).", "UppASD, classical Heisenberg Monte Carlo temperature scan with the model's ground state (2 spins and 14 couplings per cell, supercells of some thousands of spins): 26 s on 16 vCPUs (AMD EPYC).", "Together these used 77 vCPU-minutes."]}}